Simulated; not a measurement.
{"formula": "MnSnF4", "space_group": "C2/c", "property": "band gap and magnetic moments under pressure", "method": {"name": "r²SCAN+U (U = 1.7 eV on Mn), from cells of slightly less and more volume with the shape and atoms relaxed, at 0 K", "program": "dft", "known_error": "In our tests of r²SCAN on nine mostly stiff crystals without moments, the gap's dE/d ln V was on average 1.0 eV from the measured one and its dE/dP 7 meV per GPa, though a soft crystal's error per GPa can be many times that, and those tests say nothing of a magnet's slopes."}, "notes": ["The slopes leave out spin–orbit coupling, which can change them.", "The remaining notes are on the crystal's structure and ground state.", "In our tests on five chlorides and bromides, the gap in r²SCAN with a U was up to 1.5 eV too narrow. We have tested no fluoride, whose gap may be several eV too narrow.", "r²SCAN+U can choose the wrong magnetic order, or give one to a crystal that really has none."], "caution": "Some of these results are doubtful; see the notes after them.", "structure": {"cell": {"a": 11.993, "b": 5.635, "c": 5.59, "beta": 111.12}, "sites": [["Mn", "4e", 0, 0.198, 0.25], ["Sn", "4c", 0.25, 0.25, 0], ["F", "8f", 0.1106, 0.0509, 0.6147], ["F", "8f", 0.1274, 0.4305, 0.2223]], "relaxed_in": "r²SCAN+U (U = 1.7 eV on Mn)", "starting_structure": "a calculated one from the Alexandria database"}, "values": {"gap_slope_with_pressure_meV_per_GPa": null, "gap_slope_with_log_volume_eV": null, "least_direct_gap_slope_with_log_volume_eV": null, "log_moment_slope_with_log_volume": 0.01, "hydrostatic_bulk_modulus_GPa": 64.2}, "ground_state": {"method": "r²SCAN+U", "program": "dft", "energy_above_hull_meV_per_atom": 94, "band_gap_eV": 3.22, "band_gap_with_spin_orbit_eV": 3.19, "magnetic_order": "antiferromagnetic"}, "notes_on_the_results": {"notes": ["With 2% less and more volume (steps of 0.02 in ln V), and the shape and atoms relaxed, in the same magnetic order, the pressure changes by +1.30 and −1.27 GPa, which is a bulk modulus of 64.2 GPa. Each 1% of volume changes a by 0.15%, b by 0.48% and c by 0.30%, and the angles too.", "The r²SCAN+U gap changes by +15 meV when squeezed and by +1 meV when stretched. Those make no single slope. The squeezed side alone gives a dE/d ln V of −0.73 eV and the stretched side 0.06, and neither counts as a result.", "The least direct gap changes by +15 meV when squeezed and by +1 meV when stretched. Those make no single slope. The squeezed side alone gives a dE/d ln V of −0.73 eV and the stretched side 0.06, and neither counts as a result.", "The integral of the spin density's size, which is 0.82 μB per atom, changes by −0.02% when squeezed and by +0.02% when stretched, so d ln m/d ln V is 0.01.", "The remaining notes are on the crystal's structure and ground state.", "Another structure of this formula, one from Alexandria in space group P-1, lies 76 meV per atom below the crystal."]}, "run_times": {"this_property": ["r²SCAN+U relaxation in a fixed cell, 9 runs (12 atoms, 216 k-points, spin-polarised): from 12 s (2 steps) to 2.0 min (4 steps) on 16 vCPUs, summing to 7.3 min.", "r²SCAN+U single point with band energies, 3 runs (12 atoms, 216 k-points, bands at 66 k-points, spin-polarised): 23 to 26 s each on 16 vCPUs (Intel Xeon), summing to 72 s.", "Together these used 2.3 vCPU-hours."]}}